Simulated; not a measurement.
{"material": "amorphous Si₉₂O₈ at 2.261 g/cm³", "nominal_atomic_percent": {"O": 8.0, "Si": 92.0}, "how_its_cells_were_made": "Learned potentials (NEPs) cooled 6 melts of about 100 atoms (starting temperature 2400 to 2700 K) at 4.3 to 300 K/ps, at the stated density. Of several coolings of each, the amorphous one of lowest energy was annealed by the learned potential PET-MAD. The amorphous ones were 5 from NEP89 and 1 from the NEP fitted to PBEsol. VASP, in r²SCAN+rVV10 without spin, then relaxed each glass's atoms at 0 K. Springs hindered gas molecules from forming while it was hot. The density is an input. So fast a quench leaves far more dangling bonds than a real film has, and the composition may really crystallise or unmix.", "cell": "Number 4 of 6. One cell's values scatter about the glass's.", "atoms_in_the_cell": {"O": 8, "Si": 92}, "structure": {"method": "A learned potential's quench, last relaxed in r²SCAN+rVV10 by our DFT code.", "cubic_cell_side_angstrom": 12.582, "positions_angstrom": {"O": [[1.89, 8.43, 7.37], [12.36, 9.91, 7.81], [3.96, 10.07, 7.27], [1.57, 9.79, 9.59], [3.15, 8.75, 5.09], [2.89, 8.72, 11.51], [1.76, 10.8, 6.2], [0.12, 12.53, 7.28]], "Si": [[9.14, 0.27, 8.78], [5.31, 3.07, 4.67], [8.36, 4.39, 6.67], [5.45, 9.39, 7.51], [9.43, 3.39, 4.89], [12.19, 3.33, 7.31], [6.74, 8.23, 0.23], [9.11, 6.39, 2.67], [8.07, 11.15, 10.03], [5.84, 3.12, 2.29], [4.77, 0.84, 5.26], [5.14, 6.89, 3.21], [1.17, 11.61, 12.25], [4.76, 5.11, 1.7], [2.46, 1.45, 5.18], [8.73, 2.52, 9.63], [3.03, 7.62, 0.13], [11.22, 0.26, 10.26], [12.17, 1.81, 3.2], [8.49, 6.66, 0.39], [12.1, 6.23, 11.48], [7.68, 10.88, 2.91], [3.01, 3.73, 4.74], [6.75, 10.5, 5.9], [5.84, 5.82, 10.2], [0.21, 11.03, 6.68], [2.0, 11.43, 1.96], [1.02, 1.34, 7.11], [11.52, 10.69, 4.84], [11.86, 8.49, 1.87], [9.26, 7.88, 7.48], [8.62, 4.48, 12.18], [2.49, 1.61, 8.89], [4.72, 8.48, 1.55], [11.0, 7.32, 3.76], [0.99, 0.91, 10.68], [8.11, 9.29, 4.51], [1.21, 2.84, 12.01], [3.09, 3.92, 11.11], [2.42, 10.17, 10.92], [8.83, 8.84, 9.7], [10.06, 7.47, 11.3], [1.73, 0.92, 3.01], [0.0, 10.5, 2.74], [10.8, 0.25, 4.38], [11.4, 11.4, 12.14], [9.45, 4.12, 2.73], [2.52, 2.24, 1.29], [5.88, 1.13, 7.37], [2.7, 9.51, 6.45], [12.57, 5.68, 4.39], [6.23, 3.45, 6.89], [9.04, 0.12, 2.7], [8.8, 1.15, 0.56], [4.73, 1.67, 0.72], [5.58, 11.49, 4.03], [7.92, 3.14, 1.33], [12.58, 6.69, 9.19], [2.87, 4.0, 8.83], [4.24, 5.71, 12.03], [6.0, 10.06, 9.65], [4.32, 10.75, 2.11], [1.98, 5.67, 5.68], [3.75, 7.18, 5.12], [1.11, 5.1, 7.82], [10.04, 4.0, 8.32], [5.32, 7.04, 6.91], [10.18, 8.83, 5.41], [11.77, 3.54, 5.02], [7.55, 11.94, 12.2], [8.75, 1.16, 4.85], [7.59, 6.61, 6.31], [10.27, 6.31, 8.96], [11.32, 12.32, 1.76], [7.35, 7.15, 4.02], [6.73, 8.01, 10.48], [10.2, 2.06, 11.43], [7.01, 3.83, 10.65], [7.86, 12.52, 6.72], [4.91, 5.05, 8.15], [0.8, 8.84, 8.54], [11.56, 3.87, 12.05], [10.37, 9.4, 0.26], [0.68, 5.21, 2.24], [0.78, 7.01, 0.76], [8.12, 10.02, 0.79], [5.22, 12.0, 0.25], [4.64, 0.85, 9.43], [11.54, 3.67, 1.78], [2.74, 4.21, 2.47], [5.05, 2.54, 11.11], [4.4, 11.41, 10.65]]}}, "density": {"method": "It's an input.", "g_per_cm3": 2.26}, "pressure": {"method": "The static pressure at that density, in r²SCAN+rVV10 by our DFT code.", "known_error": "It was within 1.5 GPa of VASP's in 19 films. It depends on the quench, and isn't a prediction of a deposited film's stress.", "gpa": -0.7}, "thermal_conductivity": {"method": "Calculated by the harmonic theory of Allen and Feldman, in r²SCAN+rVV10 without spin, by our plane-wave PAW DFT code. That relaxed the cell's atoms again at its volume, to 0.003 eV/Å, and found its force constants by perturbation theory, at 500 eV and the k-point (¼, ¼, ¼). They were interpolated to 4×4×4 wavevectors. The long-ranged forces of the Born charges are left out in this cell, where the filled and empty levels at that k-point, which may be a defect's, lie within 0.5 eV, and the levels there are smeared by 0.05 eV. A mode's diffusivity sums its couplings to the others by the heat flux, and we gave that sum's delta function a Gaussian's standard deviation of 1.1 meV, which is four spacings of the lower half of the modes. The modes have Bose–Einstein statistics, and the structure is frozen at every temperature. Anharmonicity, the long free paths of sound waves, any electrons' heat and a film's interfaces are left out.", "known_error": "It failed its check, and can read far too low. For 17 films of silicon nitride, silicon and carbon at room temperature, it gave a median 0.7 of the measured value, and 0.4 to 1.0 for eight in ten. It told them apart no better than one constant does. Hydrogenated silicon came out at a third of the measured value, and a bulk diamond-like carbon at under a tenth. Three carbon films read 0.8 to 1.5 at room temperature, and 0.4 to 0.9 at 100 K.", "cautions": ["Some of these results are doubtful; see the notes after them."], "at_300_k_w_per_m_k": 0.742, "along_x_y_and_z_at_300_k_w_per_m_k": [0.718, 0.769, 0.74], "by_temperature_w_per_m_k": {"100 K": 0.444, "150 K": 0.586, "200 K": 0.666, "250 K": 0.713, "300 K": 0.742, "400 K": 0.774, "500 K": 0.79, "600 K": 0.8}, "notes_on_the_results": {"cautions": ["In this cell, some interpolated modes away from Γ are imaginary, and are left out.", "In this cell, halving or doubling the Gaussian changes the value at 100 K by 15%."]}}, "run_times": ["r²SCAN+rVV10 relaxation, perturbation theory and Allen–Feldman sums in our DFT code (100 atoms): 1,656 s on 16 vCPUs (AMD EPYC)."]}